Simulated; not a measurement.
{"formula": "CaMnGe", "space_group": "P4/nmm", "property": "orbital make-up of the electronic states", "method": {"name": "r²SCAN, with Löwdin's projections of the states", "program": "our DFT code", "known_error": "In our tests on 61 crystals, our DFT code and VASP agreed within 0.05 eV on a centre and 1 point on a share nine times in ten, but another choice of orbitals often changes a share by 10 to 60% of itself, and typically moves a centre by 0.1 eV, or by 0.3 for an early metal's d and 0.7 for a metal's p."}, "notes": ["Our DFT code projects the states on free atoms' orbitals, made orthogonal by Löwdin's method, and our own script averages over energy, so counts and shares are approximate.", "A shell's centre is the mean energy of the middle 80% of its filled states, over all its element's atoms, and its marks are the means around their 10% and 90% points. Its count includes its share of the bonds, so a formally empty shell has one too.", "Energies are from the valence-band top, and states are counted down to −12 eV, or −17 for Ge 4s and Ge 4p. A shell may have gaps between its marks, so its centre is a mean and needn't be a level. Weight in a distant band can pull a mark far out, and the centre too.", "The shares of the highest filled and the lowest empty state are means over any states that are degenerate with them. Those within 0.3 eV can differ, since a flatter band nearby can outweigh that state.", "The rest of the states lies in shells that aren't named, such as most elements' outer s, or in no orbital, as between the atoms. Most metals' empty p shells aren't projected on, so their neighbours' counts and shares take in part of that weight.", "The empty d shell of Ca is projected on for the shares, and not for the counts.", "The d shell of Ca is wide enough to take in part of the neighbours' states, so its weight in the filled states can be too high.", "The remaining notes are on the crystal's structure and ground state.", "r²SCAN can choose the wrong magnetic order, or give one to a crystal that really has none."], "caution": "The crystal's structure or ground state is in some doubt; see the notes after the results.", "values": {"filled_shells": {"Mn 3d": {"electrons_per_atom": 5.5, "centre_eV": -3.43, "lower_mark_eV": -4.4, "upper_mark_eV": -1.4}, "Ge 4s": {"electrons_per_atom": 1.6, "centre_eV": -8.68, "lower_mark_eV": -9.5, "upper_mark_eV": -5.2}, "Ge 4p": {"electrons_per_atom": 4.1, "centre_eV": -2.4, "lower_mark_eV": -4.4, "upper_mark_eV": -0.9}}, "shares_within_0.3_eV_of_the_valence_band_top_percent": {"Mn 3d": 44, "Ge 4p": 42, "Ca 3d": 10, "the rest": 4}, "shares_within_0.3_eV_of_the_conduction_band_bottom_percent": {"Mn 3d": 49, "Ca 3d": 28, "Ge 4p": 4, "the rest": 18}, "shares_of_the_highest_filled_state_percent": {"Mn 3d": 47, "Ge 4p": 44, "Ca 3d": 4, "the rest": 4}, "shares_of_the_lowest_empty_state_percent": {"Ca 3d": 56, "Mn 3d": 26, "Ge 4p": 4, "Ge 4s": 1, "the rest": 14}}, "structure": {"origin_choice": 2, "cell": {"a": 4.24, "c": 7.129}, "sites": [["Ca", "2c", 0.25, 0.25, 0.3333], ["Mn", "2a", 0.75, 0.25, 0], ["Ge", "2c", 0.25, 0.25, 0.782]], "relaxed_in": "r²SCAN", "starting_structure": "a measured one from the Crystallography Open Database"}, "ground_state": {"method": "r²SCAN", "program": "our DFT code", "energy_above_hull_meV_per_atom": 0, "magnetic_order": "antiferromagnetic"}, "notes_on_the_results": {"notes": ["The remaining notes are on the crystal's structure and ground state.", "Calculated moments can open a gap as narrow as this crystal's in one that is really a metal, as r²SCAN's do in TaSe₂, though a real gap may also be wider."]}, "run_times": {"this_property": ["Our DFT code, r²SCAN single point with density of states, 2 runs (12 atoms, 147 k-points, 676-point k-mesh for the density of states, spin-polarised): 16 to 19 s each on 16 vCPUs (Intel Xeon).", "Of these, the runs added for the analysis of the shells (methods run: r²SCAN) used 5.1 vCPU-minutes.", "Of these, the runs added for the analysis of the band edges (methods run: r²SCAN) used 4.3 vCPU-minutes.", "A calculation may also rest on runs that weren't added for it."]}}